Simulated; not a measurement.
{"formula": "Ca4Sb2O", "space_group": "I4/mmm", "property": "point defect", "of": {"defect": "interstitial O"}, "method": {"name": "HSE06 supercell at one k-point, with the atoms held where r²SCAN+rVV10 left them after a search in PBEsol, and corrected for its size", "program": "VASP 6.6.1, with our DFT code for the band gap and the permittivities, and pydefect 0.10.1 for the correction"}, "notes": ["Charges from 0 to −2 were calculated, in a supercell of 49 atoms whose images lie 10.4 Å apart. There, at one mean-value k-point, away from Γ, VASP relaxed nine defect structures with PBEsol, and then, with r²SCAN+rVV10, the best at each charge that the defect held. A relaxation stops, often at its first step in the second functional, once it is predicted to gain under 4 meV more in the first or 8 meV in the second, and that gain is counted. One that runs out of steps may have up to 50 meV left. The size correction (after Kumagai and Oba) uses a static permittivity of 17 to 33 by axis.", "Only its likeliest places were calculated, so a lower one may have been missed. Only the nearest neighbours are listed, so longer bonds may be left out.", "The remaining notes are on the crystal's structure and ground state.", "The gap in r²SCAN+rVV10 is typically 20 to 30% too narrow, by our tests.", "With spin–orbit coupling a gap in r²SCAN+rVV10 is usually too narrow, so it needn't be nearer the real one than the gap without."], "values": {"host_band_gap_eV": 1.54, "stable_charges": [0, -2], "further_charges_may_be_stable": true, "transition_levels": [{"charges": "0/-2", "above_valence_band_eV": 0.88, "below_conduction_band_eV": 0.66}]}, "structure": {"cell": {"a": 4.668, "c": 16.212}, "sites": [["Ca", "4c", 0, 0.5, 0], ["Ca", "4e", 0, 0, 0.1651], ["Sb", "4e", 0, 0, 0.3607], ["O", "2a", 0, 0, 0]], "relaxed_in": "r²SCAN+rVV10", "starting_structure": "a measured one from the Crystallography Open Database"}, "ground_state": {"method": "r²SCAN+rVV10", "program": "our DFT code", "energy_above_hull_meV_per_atom": 0, "magnetic_order": "none"}, "notes_on_the_results": {"notes": ["VASP then ran HSE06 on four of the defect's structures and on the perfect cell, with the atoms held. Those are the states that were stable in r²SCAN or might become so, and the hybrid hasn't tested any other charge. The valence-band top is the perfect cell's highest level, moved by r²SCAN's step from its k-point to the true top, and the gap of 1.5 eV is HSE06's by our DFT code. These values leave out spin–orbit coupling, which narrows the ground state's gap by 0.18 eV.", "As the Fermi level rises through the gap, the defect's charge goes from 0 to −2. (0/−2) lies 0.88 eV above the valence-band top and 0.66 eV below the conduction-band bottom. It takes more than one electron at once (negative U), and there the charge −1 lies 0.59 eV higher. No positive state was found to be stable in the gap.", "Counting from the valence-band top, the study from r²SCAN+rVV10's energies, in the same gap, has (0/−2) at 0.80 eV.", "At a charge of −2, it has 4 Ca at 2.23 Å. At a charge of 0, it has 1 Sb at 2.10 Å and 3 Ca at 2.26 to 2.29 Å.", "No run was made at a positive charge, since the search stops where PBEsol shows no level of the defect's own for more holes, so such a state isn't ruled out."], "on_the_method": {"known_error": "This sort of defect wasn't checked systematically, but donors' levels deeper than 0.1 eV were 0.3 eV from measured ones on average, and anion vacancies' 0.5 eV."}}, "run_times": {"this_property": ["Our DFT code, r²SCAN single point, 2 runs (7 atoms): 6 s (75 k-points) and 7 s (243 k-points) on 4 vCPUs (Intel Xeon Platinum 8488C).", "Our DFT code, r²SCAN single point with band energies, 5 runs (7 atoms, 75 k-points): from 4 s (bands at 5 k-points) to 8 s (bands at 55 k-points) on 4 vCPUs, summing to 29 s.", "Our DFT code, HSE06 single point with band energies (7 atoms, 147 k-points, bands at 2 k-points): 58 s on 16 vCPUs (AMD EPYC).", "Our DFT code, r²SCAN single point with band energies (7 atoms, 147 k-points, bands at 4 k-points): 7 s on 4 vCPUs (AMD EPYC).", "Our DFT code, r²SCAN DFPT Γ-point phonons, permittivity and Born charges with their ground state (7 atoms, 100 k-points, 600-point k-mesh for the density and further k-points of its own for the field's response): 37 s on 16 vCPUs (AMD EPYC).", "pydefect, finite-size charge corrections, 12 runs: 2 to 6 s each on 4 vCPUs, summing to 31 s.", "Its runs, timed or not, include those on the perfect crystal, and the semilocal search for the defect's structures."]}}